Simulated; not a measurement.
{"formula": "La2Zn", "space_group": "I4/mmm", "property": "electric field gradients and quadrupole couplings", "method": {"name": "r²SCAN", "program": "dft", "known_error": "In our tests on 74 crystals, none a known magnet or with a U, 83 quadrupole couplings lay typically 10% from the measured ones, but small ones can be far off, and in four salts with nearly degenerate d orbitals Fe's Mössbauer splittings were mostly 1.6 to 3 times too large."}, "notes": ["The gradients are for atoms at rest. Vzz is the tensor's principal value of largest size. A coupling is the size of eQVzz/h, for the isotope's tabulated quadrupole moment Q (Stone, IAEA, INDC(NDS)-0833, 2021).", "The gradients are those of the magnetic state, whose order, uneven filling of the orbitals or slight distortion can give a site a gradient or an asymmetry that the structure's symmetry forbids. Where it makes a site's atoms differ, the largest is given. An NQR line leaves out the hyperfine field of that order, which would split it.", "The remaining notes are on the crystal's structure and ground state.", "r²SCAN can give a metal moments that are too large, or that the real one lacks, and can choose the wrong order."], "caution": "Some of these results are doubtful; see the notes after them.", "structure": {"cell": {"a": 3.835, "c": 12.378}, "sites": [["La", "4e", 0, 0, 0.3584], ["Zn", "2a", 0, 0, 0]], "relaxed_in": "r²SCAN", "starting_structure": "a calculated one from the Alexandria database"}, "values": {"sites": {"La": {"Vzz_1e21_V_per_m2": 6.2, "asymmetry": 0.0, "Vzz_axis": "along c (towards a neighbouring La)", "isotope": "139La", "quadrupole_coupling_size_MHz": 30.9, "highest_NQR_line_MHz": 6.62}, "Zn": {"Vzz_1e21_V_per_m2": -1.29, "asymmetry": 0.0, "isotope": "67Zn", "quadrupole_coupling_size_MHz": 3.79, "highest_NQR_line_MHz": 1.14}}}, "ground_state": {"method": "r²SCAN", "program": "dft", "energy_above_hull_meV_per_atom": 0, "magnetic_order": "ferromagnetic", "kind_of_order_is_decided_in_this_method": false}, "notes_on_the_results": {"notes": ["At Zn, a coarser mesh of k-points may change the gradient by up to a quarter, or by 0.04 × 10²¹ V/m² where it is small.", "The remaining notes are on the crystal's structure and ground state.", "Learned potentials relaxed some other structures of this formula and put them higher, and DFT didn't calculate them, so one may still be lower."]}, "run_times": {"this_property": ["r²SCAN single point with electric field gradients, 2 runs (3 atoms, spin-polarised): 39 s (4,608 k-points) and 60 s (10,800 k-points) on 16 vCPUs (AMD EPYC)."]}}